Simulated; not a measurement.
{"formula": "La2Mg4CuAu", "space_group": "Amm2", "property": "Bader charges", "method": {"name": "r²SCAN, with Bader's analysis of the density", "program": "our DFT code", "known_error": "In our tests on over 100 crystals, our DFT code's and VASP's mean charges of an element differed by 0.01 e in the median, and by about 0.3 e at most, in perchlorates, where our DFT code's match a calculation with all the electrons."}, "notes": ["Sites are numbered by element in the order of the structure's list, and are given only where an element's atoms differ by 0.05 e or more.", "A Bader charge is not an oxidation state: in a salt it's usually smaller, and in an alloy it also counts how the atoms share the space.", "Our own script averages the atoms' charges, and gives any maximum of the density on a bond between two like atoms of a non-metal or metalloid to those atoms.", "Electrons between the atoms, as in an electride, count as an atom's unless the density has a maximum there.", "The values leave out spin–orbit coupling."], "values": {"mean_charges_e": {"La": 1.12, "Mg": 0.91, "Cu": -2.78, "Au": -3.08}, "charges_of_unlike_sites_e": {"La1": 1.04, "La2": 1.19, "Mg1": 0.98, "Mg2": 0.84}, "mean_basin_volumes_Å3": {"La": 27.7, "Mg": 13.5, "Cu": 39.3, "Au": 44.3}}, "structure": {"cell": {"a": 8.145, "b": 4.548, "c": 10.414}, "sites": [["La", "2a", 0, 0, 0], ["La", "2b", 0.5, 0, 0.1117], ["Mg", "4c", 0.1909, 0, 0.707], ["Mg", "4c", 0.3014, 0, 0.401], ["Cu", "2a", 0, 0, 0.2852], ["Au", "2b", 0.5, 0, 0.823]], "relaxed_in": "r²SCAN", "starting_structure": "a calculated one from the Open Quantum Materials Database"}, "ground_state": {"method": "r²SCAN", "program": "our DFT code", "energy_above_hull_meV_per_atom": 3, "magnetic_order": "none"}, "run_times": {"this_property": ["Our DFT code, r²SCAN single point with Bader charges (8 atoms, 480 k-points): 50 s on 4 vCPUs (AMD EPYC)."]}}